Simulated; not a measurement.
{"formula": "KScO2", "space_group": "R-3m", "property": "effective masses", "method": {"name": "r²SCAN without spin–orbit coupling or phonons, as the bare bands' conductivity masses, averaged over each edge's carriers at 300 K", "program": "The DFT code and BoltzTraP2 26.3.1", "known_error": "In our tests against HSE06 with spin–orbit coupling, r²SCAN's mean masses were 8% off for the electrons of 12 semiconductors and 13% off for the holes of nine, which were mostly too light."}, "notes": ["A carrier's mass is the harmonic mean over directions.", "The distance to the next band is the least at one k-point, among the states within 0.1 eV of the edge.", "Coordinates of k are in the reciprocal axes of the conventional cell.", "The remaining notes are on the crystal's structure and ground state.", "The gap in r²SCAN is typically 20 to 30% too narrow, by our tests."], "structure": {"cell": {"a": 3.213, "c": 18.314}, "sites": [["K", "3a", 0, 0, 0], ["Sc", "3b", 0, 0, 0.5], ["O", "6c", 0, 0, 0.226]], "relaxed_in": "r²SCAN", "starting_structure": "a calculated one from the Materials Project"}, "values": {"electron_mass_mₑ": 0.83, "electron_masses_by_direction_mₑ": {"in the ab plane": 0.81, "along c": 0.89}, "electron_density_of_states_mass_mₑ": 1.9, "effective_density_of_conduction_states_at_300_K_per_cm3": 6.4e+19, "conduction_bottom_at": "zone-boundary point k = (0, 0.5, 1)", "distance_to_the_next_conduction_band_eV": 2.05, "hole_mass_mₑ": 1.6, "hole_masses_by_direction_mₑ": {"in the ab plane": 1.2, "along c": 8.5}, "hole_density_of_states_mass_mₑ": 3.5, "effective_density_of_valence_states_at_300_K_per_cm3": 1.6e+20, "valence_top_at": "Γ", "distance_to_the_next_valence_band_eV": 0.0}, "ground_state": {"method": "r²SCAN", "program": "dft", "energy_above_hull_meV_per_atom": 0, "magnetic_order": "none"}, "notes_on_the_results": {"notes": ["Two bands meet at the valence top."]}, "run_times": {"this_property": ["r²SCAN single point with band energies, 6 runs (4 atoms, 196 k-points): from 5 s (bands at 132 k-points) to 10 s (bands at 320 k-points) on 4 vCPUs (AMD EPYC), summing to 45 s.", "BoltzTraP2, band interpolation and Boltzmann transport (4 atoms, 4 bands, 626 irreducible k-points): 16 s on 4 vCPUs (AMD EPYC).", "Together these used 4.1 vCPU-minutes."]}}